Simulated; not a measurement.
{"formula": "HfZr2N3", "space_group": "P-3m1", "property": "phonon-limited electrical resistivity", "method": {"name": "Harmonic phonons and their coupling to the electrons by linear response in r²SCAN, without spin–orbit coupling, and then the Boltzmann equation, whose result our own script scales to the converged plasma energy", "program": "dft", "known_error": "In our tests it gave 0.35 to 1.6 times the measured resistivities of 37 compounds, and typically 0.85 times."}, "notes": ["Hf and Zr are ordered here on sites with like surroundings, over which a real sample may mix them at random. The resistivity is the ordered model's. Scattering by disorder is left out, and can far outweigh the phonons', so the disordered alloy's may be many times higher.", "The mesh of phonons stands for a supercell 14 Å wide. The electrons' smearing of 0.4 eV, with which the phonons were calculated, can hide a weak charge-density wave. For the sums over the Fermi surface, the phonons and their coupling were interpolated onto a much denser mesh.", "The resistivity that is given without an axis is the inverse of the conductivity's mean over directions, the mean free path is a mean too, and the plasma energy a root mean square.", "In our tests on 20 superconductors, λ in r²SCAN was typically 1.5 times the value inferred from experiment."], "caution": "Some of these results are doubtful; see the notes after them.", "values": {"resistivity_300K_microohm_cm": 17, "resistivity_by_axis_300K_microohm_cm": {"a": 16, "c": 18}, "resistivity_rise_300K_percent_per_K": 0.42, "resistivity_77K_microohm_cm": 1.8, "resistivity_of_8nm_wire_along_best_of_three_axes_300K_microohm_cm": 25, "current_weighted_mean_free_path_300K_nm": 4.6, "drude_lifetime_300K_fs": 4.3, "electronic_thermal_conductivity_by_wiedemann_franz_300K_W_per_m_K": 43, "plasma_energy_eV": 8.2, "plasma_energy_by_axis_eV": {"a": 8.3, "c": 7.9}, "root_mean_square_fermi_speed_1e6_m_per_s": 0.98, "states_of_both_spins_at_fermi_level_per_eV_per_atom": 0.32, "electron_phonon_coupling_lambda": 0.86, "transport_electron_phonon_coupling": 1.11, "phonon_energy_below_which_half_of_the_transport_coupling_lies_meV": 22, "phonon_energy_below_which_half_of_the_resistivity_at_77K_lies_meV": 19}, "structure": {"cell": {"a": 3.227, "c": 7.921}, "sites": [["Hf", "1a", 0, 0, 0], ["Zr", "2d", "1/3", "2/3", 0.3346], ["N", "1b", 0, 0, 0.5], ["N", "2d", "1/3", "2/3", 0.8406]], "relaxed_in": "r²SCAN", "starting_structure": "a calculated one from the Open Quantum Materials Database"}, "ground_state": {"method": "r²SCAN", "program": "dft", "energy_above_hull_meV_per_atom": 40, "magnetic_order": "none"}, "notes_on_the_results": {"notes": ["In μΩ cm, the resistivity is 1207 times the transport coupling, λ_tr, over the square of the plasma energy in eV, times 0.87 for how fully 300 K excites the phonons, and times 0.97 for the rest: the current favours the states that scatter least, and the bands change within kT of the Fermi level. The rise with temperature and the value at 77 K are by Ziman's formula, which at 77 K lay 10 to 80% above the full Boltzmann equation in our tests.", "The wire is a square one along a, the best of three directions at right angles, whose walls scatter every electron diffusely. Wires in other directions may differ: in our two tests on cubic metals, they gave up to 7% more in NiAl, and about twice as much in ReO₃.", "The mean free path isn't scaled to the converged plasma energy, and its convergence with the mesh for the Fermi surface wasn't checked. With an eighth of the points on the mesh for the Fermi surface, the resistivity comes out 3% lower, and changes by up to 3% along single directions, and the wire's differs by 2%. The full mesh's density of states is within 3% of the converged one. The phonons' own mesh wasn't refined. At q = (0, 0, 0.5) and q = (0.5, 0, 0.5) in the reciprocal axes of the cell that is given, where a distortion would double the primitive cell, the phonons are merely interpolated, so an instability there could be missed."]}, "run_times": {"this_property": ["r²SCAN single point, 2 runs (6 atoms): 3 s (144 k-points) and 5 s (1,125 k-points) on 4 vCPUs (AMD EPYC).", "r²SCAN relaxation (6 atoms, 576 k-points, 5 steps): 17 s on 4 vCPUs (Intel Xeon).", "r²SCAN DFPT electron–phonon coupling with its ground state, Boltzmann resistivity and Eliashberg equations (6 atoms, 288 k-points, 36-point q-mesh, 7,776-point fine k- and q-mesh): 54 min on 60 vCPUs (Intel Xeon).", "Together these used 54 vCPU-hours."]}}